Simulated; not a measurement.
{"formula": "CsAgHgS2", "space_group": "Cmme", "property": "refractive index and optical absorption", "method": {"name": "r²SCAN+rVV10 by independent particles, moved to HSE06's gap, without excitons, local fields, phonons or spin–orbit coupling", "program": "dft", "known_error": "In our tests on 54 crystals with direct gaps over 1.2 eV, it missed the refractive index measured below the gap by 3% on average, while Abbe numbers were about a quarter too high, and absorption near the edge was often only half the measured."}, "notes": ["If p, d or f levels of Hg form a band edge, spin–orbit coupling mixes them, which can brighten a weak or forbidden transition, though not one that parity forbids, and can shrink the spread between polarisations.", "The onsets share the error of HSE06's gap. In our tests on 80 compounds of Cu or Ag, HSE06 missed the measured gap by 0.35 eV on average, and was usually too narrow.", "Coordinates of k are in the reciprocal axes of the conventional cell.", "The remaining notes are on the crystal's structure and ground state.", "r²SCAN+rVV10 puts Cu's and Ag's filled d levels too high, so such a compound's gap is typically 0.6 to 1.1 eV too narrow, and can close."], "structure": {"cell": {"a": 6.406, "b": 13.988, "c": 6.214}, "sites": [["Cs", "4g", 0, 0.25, 0.2394], ["Ag", "4c", 0, 0, 0], ["Hg", "4b", 0.25, 0, 0.5], ["S", "8m", 0, 0.1128, 0.7172]], "relaxed_in": "r²SCAN+rVV10", "starting_structure": "a calculated one, made by putting other elements into a structure from the Materials Project or the Crystallography Open Database and relaxing it with the learned potential PET-OMat"}, "values": {"refractive_index_at_long_wavelengths": 2.34, "electronic_permittivity": 5.46, "refractive_index_at_589_nm": 2.51, "refractive_index_at_589_nm_by_polarisation": {"along a": 2.54, "along b": 2.5, "along c": 2.49}, "birefringence_at_long_wavelengths": 0.035, "birefringence_at_589_nm": 0.05, "abbe_number": null, "onset_of_direct_absorption_at_1_per_μm_eV": 2.74, "onset_above_band_gap_eV": 0.45, "onset_of_direct_absorption_at_10_per_μm_eV": 3.27, "direct_absorption_at_589_nm_per_μm": 0, "efficiency_of_an_ideal_solar_cell_0.5_μm_thick_by_direct_absorption_percent": 6.5}, "ground_state": {"method": "r²SCAN+rVV10", "program": "dft", "energy_above_hull_meV_per_atom": 33, "magnetic_order": "none"}, "notes_on_the_results": {"notes": ["Every transition is moved up by 0.69 eV, which makes the least direct gap 2.70 eV, as in HSE06. The band gap in HSE06 is 2.29 eV, and without phonons nothing is absorbed between the two.", "The transition across r²SCAN+rVV10's least direct gap, at the zone-boundary point k = (0, 0, 0.5), is weak: its Kane energy 2|p|²/m is 0.81 eV, as a mean over polarisations (0.00 along a, 2.4 along b and 0.00 along c). The first transition at that point whose mean Kane energy is 1 eV or more lies 2.22 eV higher.", "Some polarisation reaches 1 per μm at 2.70 eV, and at 3.25 eV all of them do, a spread of 0.55 eV. By axis, it is first reached at 3.06 eV along a, 2.70 eV along b and 3.25 eV along c.", "Up to 10 eV, the mean ε₂, smoothed by 0.1 eV, has peaks of 5.6 at 3.7 eV, 6.3 at 4.9 eV, 6.9 at 6.0 eV and 3.5 at 9.6 eV.", "The mean index rises by 0.1774 from 656 to 486 nm, for an Abbe number of 8.5, which doesn't count, since the crystal absorbs at or near those wavelengths.", "Sunlight (AM1.5G) offers 9.1 mA/cm² above the band gap of 2.29 eV, of which a film 500 nm thick on a mirror, with no reflection at its front, absorbs 3.6 by direct transitions. With only the radiative loss of a perfect absorber with that gap, a film's efficiency would be 6.5%. With so indirect a gap a real film also absorbs with a phonon's help, as silicon does, and could be far more efficient.", "The remaining notes are on the crystal's structure and ground state.", "The crystal lies 33 meV per atom above another structure of this formula, one from Alexandria in space group Cmme too but with its atoms arranged differently."]}, "run_times": {"this_property": ["HSE06 single point with band energies (10 atoms, 36 k-points, bands at 3 k-points): 26 s on 16 vCPUs (Intel Xeon).", "r²SCAN+rVV10 single point with independent-particle optics (10 atoms, 64 k-points, 32-point k-mesh for the optics, 110 bands, k·p interpolation between the k-points): 1.7 min on 4 vCPUs (Intel Xeon).", "r²SCAN+rVV10 single point with independent-particle optics (10 atoms, 64 k-points, 1 k-point for the optics, 19 empty bands): 45 s on 4 vCPUs (Intel Xeon).", "Together these used 17 vCPU-minutes."]}}